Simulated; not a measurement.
{"formula": "Ca2La", "space_group": "Cm", "property": "a calculation that gave no result", "of": {"calculation": "the analysis of the Fermi level", "settings": {"has_empty_d": true}}, "method": {"name": "the analysis of the Fermi level, for the crystal as relaxed in r²SCAN", "program": "dft"}, "notes": ["The remaining notes are on the crystal's structure and ground state.", "r²SCAN can give a metal moments that are too large, or that the real one lacks, and can choose the wrong order."], "caution": "The crystal's structure or ground state is in some doubt; see the notes after the results.", "structure": {"cell": {"a": 14.458, "b": 3.854, "c": 9.279, "beta": 105.59}, "sites": [["Ca", "2a", 0, 0, 0], ["Ca", "2a", 0.0561, 0, 0.6135], ["Ca", "2a", 0.3323, 0, 0.6678], ["Ca", "2a", 0.6652, 0, 0.3314], ["La", "2a", 0.3834, 0, 0.2676], ["La", "2a", 0.7269, 0, 0.955]], "relaxed_in": "r²SCAN", "starting_structure": "a calculated one from the Alexandria database"}, "ground_state": {"method": "r²SCAN", "program": "dft", "energy_above_hull_meV_per_atom": 27, "magnetic_order": "antiferromagnetic", "kind_of_order_is_decided_in_this_method": false}, "notes_on_the_results": {"notes": ["The DFT code has no result, since this run didn't finish.", "The remaining notes are on the crystal's structure and ground state.", "Another structure of this formula, one from Alexandria in space group Cmcm, lies 11 meV per atom below the crystal.", "The magnetic order is undecided, since the lowest states are too close to rank with confidence.", "In its magnetic order, a distortion shifts atoms by up to 0.03 Å, which is averaged out in the structure that is given."]}, "run_times": {"this_calculation": ["r²SCAN single point with density of states, with its SCF unconverged, 2 runs (24 atoms, 9×9×9 k-mesh, 17×17×17 k-mesh for the density of states, spin-polarised): 89 min to 2.7 h each on 32 vCPUs (Intel Xeon).", "r²SCAN single point with density of states, out of memory (24 atoms, 9×9×9 k-mesh, 17×17×17 k-mesh for the density of states, spin-polarised): 7 s on 32 vCPUs (Intel Xeon).", "Together these used 134 vCPU-hours."]}}